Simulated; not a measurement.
{"formula": "Ti2Ta3W", "space_group": "P-1", "property": "orbital make-up of the electronic states", "method": {"name": "r²SCAN, with Löwdin's projections of the states", "program": "our DFT code", "known_error": "In our tests on 61 crystals, our DFT code and VASP agreed within 0.05 eV on a centre and 1 point on a share nine times in ten, but another choice of orbitals often changes a share by 10 to 60% of itself, and typically moves a centre by 0.1 eV, or by 0.3 for an early metal's d and 0.7 for a metal's p."}, "notes": ["Our DFT code projects the states on free atoms' orbitals, made orthogonal by Löwdin's method, and our own script averages over energy, so counts and shares are approximate.", "A shell's centre is the mean energy of the middle 80% of its filled states, over all its element's atoms, and its marks are the means around their 10% and 90% points. Its count includes its share of the bonds, so a formally empty shell has one too.", "Energies are from the Fermi level, and states are counted down to −17 eV. A shell may have gaps between its marks, so its centre is a mean and needn't be a level. Weight in a distant band can pull a mark far out, and the centre too.", "Densities of states are of both spins, and are converged to about 5%, except beside narrow peaks and in dips. Those at the Fermi level are averaged over about 0.1 eV, so beside a steep edge they take in its tail.", "The rest of the states lies in shells that aren't named, such as most elements' outer s, or in no orbital, as between the atoms. Most metals' empty p shells aren't projected on, so their neighbours' counts and shares take in part of that weight.", "These states are calculated without spin–orbit coupling, which would split Ta 5d and W 5d."], "values": {"filled_shells": {"Ti 3d": {"electrons_per_atom": 2.8, "centre_eV": -1.42, "lower_mark_eV": -3.4, "upper_mark_eV": -0.2}, "Ta 5d": {"electrons_per_atom": 4.1, "centre_eV": -1.77, "lower_mark_eV": -3.6, "upper_mark_eV": -0.4}, "W 5d": {"electrons_per_atom": 5.2, "centre_eV": -1.9, "lower_mark_eV": -3.6, "upper_mark_eV": -0.6}}, "states_at_the_fermi_level_per_eV_per_atom": 1.15, "mean_states_per_eV_per_atom_in_ranges_from_the_fermi_level": {"−1.5 to 0 eV": 1.44, "−0.3 to 0 eV": 1.2, "0 to 0.3 eV": 1.07, "0 to 1.5 eV": 0.73}, "shares_at_the_fermi_level_percent": {"Ta 5d": 39, "Ti 3d": 38, "W 5d": 7, "the rest": 17}, "states_at_the_fermi_level_per_eV_per_atom_of_its_element": {"Ti 3d": 1.3, "Ta 5d": 0.89, "W 5d": 0.45}}, "structure": {"cell": {"a": 5.411, "b": 5.421, "c": 7.253, "alpha": 97.51, "beta": 97.94, "gamma": 95.16}, "sites": [["Ti", "2i", 0.098, 0.1238, 0.3654], ["Ti", "2i", 0.3765, 0.3546, 0.1179], ["Ta", "2i", 0.133, 0.4389, 0.7106], ["Ta", "2i", 0.1424, 0.7945, 0.0362], ["Ta", "2i", 0.3757, 0.7146, 0.4611], ["W", "2i", 0.3794, 0.0431, 0.7869]], "relaxed_in": "r²SCAN", "starting_structure": "a calculated one from the Alexandria database"}, "ground_state": {"method": "r²SCAN", "program": "our DFT code", "energy_above_hull_meV_per_atom": 35, "magnetic_order": "none"}, "notes_on_the_results": {"notes": ["Within 1.5 eV of the Fermi level the density of states, per eV and atom and averaged over about 0.1 eV, is highest (1.83) at the lower end of that range. Within 1.5 eV of the Fermi level it is lowest (0.33) at +1.25 eV."]}, "run_times": {"this_property": ["Our DFT code, r²SCAN single point with density of states (12 atoms, 245 k-points, 1,560-point k-mesh for the density of states): 79 s on 16 vCPUs (AMD EPYC)."]}}